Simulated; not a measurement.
{"film": "amorphous In–Ga oxide (In:Ga = 1:2)", "defect": "one added H", "method": "Plane-wave PAW DFT in VASP 6.6.1, with the potentials In_d, Ga_d_GW, Zn, O and H, at 450 eV, in a periodic amorphous cell of about 72 metal atoms, made self-consistent at the one k-point (¼, ¼, ¼). Each run begins with a rough one in PBEsol, which in a charged cell gives a BRMIX warning, as it starts from neutral atoms. Every run is a single point at a structure that r²SCAN relaxed in our DFT code, in a cell that a learned potential had quenched. A defect's structure is a minimum from a search about one site. It needn't be the lowest there, nor its charge the stable one. The cell has one defect for about 100 O, and a uniform background cancels any charge. Its O are matched to the perfect film's by the least movement, which also names any vacant site, and a distance from the defect is from the nearest of that site and its H. r²SCAN and LAK are meta-GGAs, and HSE06 is a screened hybrid. A quadrupole coupling, as NMR sees it, is C_Q = eQV_zz/h, where V_zz is the largest principal value in size of the electric field gradient at the nucleus, with the atoms at rest and no spin. η is that tensor's asymmetry, from 0 to 1, and near 1 the sign of C_Q means little. Q is 2.85783 for ²H, −25.58 for ¹⁷O, 772 for ¹¹⁵In, 107 for ⁷¹Ga and 122 for ⁶⁷Zn, in mb (Pyykkö, Mol. Phys. 116, 1328, 2018), the last good to 8%. The cores are frozen, so their polarisation is left out. The atoms described are any H, any hydroxyl's O, the nearest metal to any H on metal and, where electrons are trapped, the nearby metal or pair of metals whose spheres gain most s electrons in r²SCAN. Beside an H, those must also match the metals that hold the electrons in our DFT code. If that leaves no O or no metal, the most changed one is added, which is that within 4 Å whose 1s level the defect moves most, up or down. In, Ga and Zn count as bonded to O within 2.65, 2.35 and 2.5 Å, and to H within 2.45, 2.2 and 2.25, and H to O within 1.3.", "film's_making": "The film is modelled by 8 cubic, periodic and stoichiometric cells of 180 atoms, with no surface and no hydrogen of their own. A learned potential cooled each from a melt, at 10 K/ps from 1,900 to 700 K, at no pressure. r²SCAN relaxed the cells to zero pressure, though a cube keeps a shear stress of about 1 GPa, and aged them: it put a vacancy (neutral, and +2) or a proton at each O, or a hydride beside each metal atom, relaxed, undid that and relaxed again, and kept any form that was over 0.04 eV lower with no O–O or metal–metal bond. A wider search can still find lower ones. A sputtered or ALD film isn't made so, and its structure may differ.", "known_errors": "Against PySCF's r²SCAN with all electrons in 11 small molecules, the gradients at In, Ga and Zn were on average 10 to 12% too small with the usual potentials, and 2 to 4% with semicore ones, which free the next s and p shells. With either they were about 4% too small at O, and 3% too large at H. In four cells of amorphous InGaZnO₄, semicore potentials raised In's by 10%, Ga's by 9% and Zn's by 4%. No value here is corrected for that. In five defects' cells with the usual potentials, a cutoff of 600 eV or four k-points moved an element's in r²SCAN by under 1% on average. No larger cell was tried, and no second code has repeated a film.", "lab_check": "Against seven measured couplings of Zn, Ga and O in crystalline oxides and hydroxides, r²SCAN's median miss was 20%, which misses our bar of 15%, LAK's 20% and HSE06's 18%. r²SCAN's were 20 to 26% too small at three Ga, 43% at the one Zn, and up to 17% too large at three O. With semicore potentials, which we tried afterwards, its median miss was 18%. We found none at In or H, or in a film.", "series": "Quadrupole couplings: added H atoms in amorphous In–Ga oxide (In:Ga = 1:2)", "cell": {"name": "cell 4, site 100", "atoms_with_no_defect": "In24 Ga48 O108", "side_Å": 13.1, "film's_density_g/cm³": 5.82}, "charge": "−1", "hydrogen_is": "a hydroxyl", "atoms_within_4_Å_of_the_defect_or_described_below,_by_their_numbers_in_this_cell,_xyz_in_Å": "H 180: 0.00 0.00 0.00; O 174: -0.79 -0.18 -0.57; O 154: 1.26 0.44 0.82; Ga 60: -1.94 1.36 -0.59; Ga 38: -0.23 -1.99 -1.54; O 103: 1.66 -1.39 -1.42; Ga 67: 0.59 -0.02 2.53; Ga 39: 2.56 -0.47 -0.11; O 146: -1.14 -0.40 2.42; In 4: -2.33 -1.20 0.98; O 100: -0.94 -2.65 0.04; In 21: 0.77 2.56 1.04; O 151: -1.35 2.52 0.70; In 8: 0.45 1.79 -2.68; O 165: -3.35 0.35 -0.09; O 112: -1.68 1.83 -2.30; O 90: -0.94 -1.18 -3.10; O 108: 0.92 3.26 -0.99; Ga 63: 1.77 -0.42 -3.08; O 156: 1.26 1.71 3.03; O 130: 1.51 -1.51 3.21; O 169: 3.87 0.74 -0.59", "about_this_form": ["Its H is bonded as at charge +1, and metals nearby trap the two further electrons. Except in Ga-rich films with no In, such forms nearly always lie over their site's form at +1 in HSE06, even with the Fermi level at the conduction edge.", "The film doesn't go back once this defect is undone, so its changes include a lasting rearrangement."], "nuclei": [{"nucleus": "²H of atom 180", "is": "a hydroxyl's H", "neighbours_(and_how_many_O_each_metal_has)": "nearest O at 0.991 and 1.56 Å; its O has Ga at 1.92 Å (4 O), Ga at 2.13 Å (5 O), In at 2.42 Å (6 O)", "C_Q_MHz": {"r²SCAN": 0.203, "LAK": 0.2, "HSE06": 0.204}, "η": {"r²SCAN": 0.09, "LAK": 0.09, "HSE06": 0.09}}, {"nucleus": "¹⁷O of atom 174", "is": "a hydroxyl's O", "neighbours_(and_how_many_O_each_metal_has)": "Ga at 1.92 Å (4 O), Ga at 2.13 Å (5 O), In at 2.42 Å (6 O); H at 0.991 Å", "from_the_defect_Å": 0.99, "in_the_perfect_film": "Ga at 1.86 Å (4 O), In at 2.09 Å (5 O), Ga at 2.12 Å (5 O), In at 2.26 Å (6 O)", "moved_from_there_Å": 3.14, "in_the_perfect_film_in_r²SCAN": {"C_Q_MHz": 3.09, "η": 0.34}, "C_Q_MHz": {"r²SCAN": 4.55, "LAK": 4.59, "HSE06": 4.58}, "η": {"r²SCAN": 0.74, "LAK": 0.87, "HSE06": 0.73}}, {"nucleus": "¹¹⁵In of atom 8", "is": "a metal with a share of the trapped electrons", "neighbours": "O at 2.17, 2.29, 2.31 and 2.34 Å; nearest metal Ga at 2.60 Å", "from_the_defect_Å": 3.25, "in_the_perfect_film": "O at 2.07, 2.09, 2.15, 2.20 and 2.23 Å; nearest metal Ga at 3.18 Å", "moved_from_there_Å": 0.38, "s_electrons_gained_in_r²SCAN": 0.16, "in_the_perfect_film_in_r²SCAN": {"C_Q_MHz": -206, "η": 0.79}, "C_Q_MHz": {"r²SCAN": -321, "LAK": -330, "HSE06": -340}, "η": {"r²SCAN": 0.84, "LAK": 0.8, "HSE06": 0.83}}, {"nucleus": "⁷¹Ga of atom 63", "is": "a metal with a share of the trapped electrons", "neighbours": "O at 1.84, 1.92 and 1.93 Å; nearest metal In at 2.60 Å", "from_the_defect_Å": 3.58, "in_the_perfect_film": "O at 1.80, 1.86, 1.90 and 1.92 Å; nearest metal Ga at 2.80 Å", "moved_from_there_Å": 0.46, "s_electrons_gained_in_r²SCAN": 0.09, "in_the_perfect_film_in_r²SCAN": {"C_Q_MHz": -30.9, "η": 0.88}, "C_Q_MHz": {"r²SCAN": -21.0, "LAK": -22.9, "HSE06": -21.7}, "η": {"r²SCAN": 0.33, "LAK": 0.32, "HSE06": 0.32}}], "other_atoms_within_4_Å": {"columns": "the atom (and its neighbours), its distance from the defect in Å, C_Q in MHz in the perfect film in r²SCAN, the same here in r²SCAN, LAK and HSE06, and η here in r²SCAN", "rows": ["O 154 (InGa2) 1.56 4.89 4.35 4.11 4.53 0.47", "Ga 60 (4 O) 2.44 23.2 27.6 27.9 28.4 0.55", "Ga 38 (5 O, was 4 O) 2.53 -17.7 -16.9 -17.0 -17.7 0.82", "O 103 (Ga3) 2.59 5.02 5.53 5.26 5.68 0.67", "Ga 67 (4 O) 2.60 22.5 -23.0 -23.1 -24.1 0.82", "Ga 39 (4 O, was 5 O) 2.61 15.2 -13.5 -13.5 -14.0 0.47", "O 146 (InGa) 2.70 -6.23 -7.01 -6.58 -7.30 0.31", "In 4 (6 O, was 5 O) 2.80 -282 -234 -232 -249 0.98", "O 100 (In2Ga) 2.81 6.37 5.54 5.07 5.84 0.42", "In 21 (6 O) 2.87 -109 -120 -118 -127 0.95", "O 151 (In2Ga) 2.94 6.12 6.39 5.98 6.61 0.38", "O 165 (In2Ga) 3.37 4.30 3.79 3.45 4.06 0.32", "O 112 (In2Ga) 3.39 4.86 3.38 3.25 3.50 0.35", "O 90 (InGa2) 3.45 -3.57 4.57 4.30 4.80 0.54", "O 108 (In4) 3.53 2.91 3.35 3.11 3.54 0.54", "O 156 (In2Ga2) 3.70 -2.85 -2.74 -2.62 -2.85 0.52", "O 130 (Ga3) 3.86 5.39 5.44 5.03 5.66 0.76", "O 169 (In2Ga, was In2Ga2) 3.98 1.99 -3.71 -3.48 3.91 0.99"]}, "run_times": ["r²SCAN ground state, with core levels and field gradients, in VASP, 2 runs (180 to 181 atoms): 637 to 738 s each on 16 vCPUs (AMD EPYC).", "LAK ground state, with core levels and field gradients, in VASP (181 atoms): 926 s on 16 vCPUs (AMD EPYC).", "HSE06 ground state, with core levels and field gradients, in VASP (181 atoms): 3,390 s on 16 vCPUs (AMD EPYC)."]}